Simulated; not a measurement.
{"formula": "Na3CoO3", "space_group": "P-1", "property": "relaxed structure and formation energy", "method": {"name": "r²SCAN+U (U = 2.3 eV on Co)", "program": "dft", "known_error": "On oxides and halides with a U in our tests, it missed measured formation enthalpies by 0.03 eV per atom and volumes by 1% on average. Its competing phases and elements may have used any of our builds. Put on one zero, their energies agreed within 0.13 meV per atom in nine of ten, but about one magnetic run in fifty ended in another state."}, "notes": ["A learned potential took the relaxation's first steps, and DFT finished it. No distortion of lower symmetry was looked for, except any that an order of spins or orbitals brings, so the crystal may be unstable against one.", "The hull is built from a list of measured and predicted phases of these elements, in the same method. Most of those were relaxed by a learned potential and then loosely by DFT, which in a few left the potential's cell as it was.", "The energies of the metals with a U, and of O₂, F₂ and Cl₂, each have a shift that is fitted to measured formation enthalpies.", "A label such as Na1 counts that element's sites, in the structure's order.", "The formation energy is relative to bcc Na, Co's fitted energy and O₂'s fitted energy.", "Its gap is called direct or indirect in the zone of the magnetic cell, which is twice as large as the crystal's primitive cell and folds its bands.", "In our tests on oxides, the gap in r²SCAN with a U missed measured ones by 0.5 eV on average, and was about as often too wide as too narrow.", "r²SCAN+U can choose the wrong magnetic order, or give one to a crystal that really has none."], "caution": "Some of these results are doubtful; see the notes after them.", "structure": {"cell": {"a": 5.69, "b": 5.878, "c": 6.325, "alpha": 64.38, "beta": 89.37, "gamma": 85.55}, "sites": [["Na", "2i", 0.0632, 0.245, 0.2561], ["Na", "2i", 0.357, 0.7293, 0.0201], ["Na", "2i", 0.4385, 0.7315, 0.5549], ["Co", "2i", 0.1404, 0.3086, 0.6905], ["O", "2i", 0.1945, 0.5758, 0.374], ["O", "2i", 0.2421, 0.0292, 0.6554], ["O", "2i", 0.2534, 0.4069, 0.8999]], "relaxed_in": "r²SCAN+U (U = 2.3 eV on Co)", "before_relaxation": {"source": "a measured one from the Crystallography Open Database", "space_group": "P-1", "cell": {"a": 5.734, "b": 5.89, "c": 6.35, "alpha": 64.54, "beta": 89.28, "gamma": 85.23}, "sites": [["Na", "2i", 0.0634, 0.2415, 0.2555], ["Na", "2i", 0.3556, 0.7345, 0.0237], ["Na", "2i", 0.4371, 0.7317, 0.5556], ["Co", "2i", 0.141, 0.3093, 0.6885], ["O", "2i", 0.1925, 0.577, 0.3758], ["O", "2i", 0.2444, 0.03, 0.6571], ["O", "2i", 0.254, 0.3992, 0.9005]]}}, "values": {"formation_energy_eV_per_atom": -1.502, "energy_above_hull_meV_per_atom": 0, "band_gap_eV": 2.21, "gap_is_direct": true, "least_direct_gap_eV": 2.21, "density_g_per_cm3": 3.07, "volume_Å3_per_atom": 13.58, "magnetic_order": "antiferromagnetic", "kind_of_order_is_decided_in_this_method": true, "net_moment_μB_per_formula_unit": 0.0, "dimensions_of_bonding": 3, "is_polar": false, "nearest_neighbours_Å": {"Co–O": 1.8, "Na–O": 2.24}, "neighbours": {"Na1 and Na3": "5 O at 2.28 to 2.56 Å [distorted NaO₅ square pyramid]", "Na2": "4 O (1 at 2.24, 2 at 2.28 and 1 at 2.44 Å) [NaO₄, with angles of 89 to 135°]", "Co": "4 O (2 at 1.80, 1 at 1.96 and 1 at 1.98 Å) [CoO₄, with angles of 86 to 126°]", "O1": "2 Co at 1.96 and 1.98 Å (94° apart) and 4 Na at 2.24 to 2.56 Å", "O2 and O3": "1 Co at 1.80 Å and 5 Na at 2.28 to 2.48 Å"}, "shortest_distances_of_other_pairs_Å": {"Co–Co": 2.87, "Na–Co": 2.89, "Na–Na": 2.93}, "lowest_mixture_of_other_formulas": [{"formula": "Na8Co2O7", "space_group": "P2_1/c", "share_of_atoms": 0.809, "formation_energy_eV_per_atom": -1.481, "structure_is_from": "the Materials Project"}, {"formula": "NaCoO2", "space_group": "R-3m", "share_of_atoms": 0.191, "formation_energy_eV_per_atom": -1.532, "structure_is_from": "the Materials Project"}], "energy_above_that_mixture_meV_per_atom": -12}, "measured": ["Measured at an unlisted temperature: a = 5.734 Å, b = 5.890 Å, c = 6.350 Å, α = 64.54°, β = 89.28° and γ = 85.23° (Sofin et al., Journal of Solid State Chemistry 177, 2550, 2004; COD 1533599). The relaxed volume is 1.4% smaller. In the measured cell, the relaxed fractional coordinates put every atom within 0.05 Å of its measured place.", "Measured: volume 13.78 Å³/atom (diffraction)."], "notes_on_the_results": {"notes": ["Through its 5 O, Na1 shares edges with 6 Na and 2 Co, and corners with 7 Na (Na–O–Na 90 to 163°) and 2 Co. Through its 4 O, Na2 shares edges with 5 Na, and corners with 5 Na (Na–O–Na 98 to 163°) and 5 Co. Through its 5 O, Na3 shares edges with 6 Na and 2 Co, and corners with 6 Na (Na–O–Na 90 to 159°) and 3 Co. Through its 4 O, Co shares edges with 4 Na and 1 Co, and corners with 10 Na.", "Learned potentials relaxed some other structures of this formula and put them higher, and DFT didn't calculate them, so one may still be lower. The nearest are in space groups P2_1/c, P4_2/mnm and Cmcm, and are estimated to lie about 25, 25 and 25 meV per atom higher.", "The relaxed crystal is itself among the listed phases, one from the Materials Project, and the Materials Project or the COD lists a sample in its space group.", "Occupations of the d shells' natural orbitals, out of 1 for each spin, with U = 2.3 eV on Co: Co, majority 1.00 × 2, 0.99 × 2, 0.98 and minority 0.98, 0.37, 0.30, 0.21, 0.19.", "The electrons with a U may settle in several states, and this is the lowest that a search found in this cell."]}, "run_times": {"relaxation_and_ground_state": ["r²SCAN+U single point, 6 runs (14 atoms, 48 k-points): from 12 s (light settings) to 25 s (spin-polarised, light settings) on 4 vCPUs (AMD EPYC), summing to 1.7 min.", "r²SCAN+U single point, 21 runs (spin-polarised): from 6 s (28 atoms, 24 k-points, light settings) to 34 s (14 atoms, 240 k-points) on 16 vCPUs (AMD EPYC), summing to 4.4 min.", "r²SCAN+U search for the lowest filling of the orbitals, 2 runs (spin-polarised, light settings): 22 s (14 atoms, 18 k-points) and 34 s (28 atoms, 8 k-points) on 4 vCPUs (AMD EPYC).", "r²SCAN+U relaxation (14 atoms, 48 k-points, spin-polarised, 5 steps): 13 s on 16 vCPUs (AMD EPYC).", "r²SCAN+U single point with band energies, 2 runs (28 atoms, 120 k-points, spin-polarised): 35 s (bands at 30 k-points) and 44 s (bands at 125 k-points) on 16 vCPUs (AMD EPYC).", "Together these used 1.8 vCPU-hours."]}}